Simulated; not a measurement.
{"formula": "Y3MgZn4", "space_group": "R-3m", "property": "plasma frequency and Fermi velocity", "method": {"name": "r²SCAN", "program": "The DFT code and BoltzTraP2 26.3.1", "known_error": "In our tests on 28 metals, its plasma frequencies missed the measured ones by 13% in the median and were mostly too high, most of all in the magnets Fe and FeSn, at 1.7 and 2.6 times the measured."}, "notes": ["BoltzTraP2 interpolated the bands from 968 irreducible k-points. The sums over the Fermi surface are at 300 K, without spin–orbit coupling. The plasma frequency is Drude's, unscreened. All electrons are taken to have one mean free path λ, which isn't calculated. Correlations that make electrons heavier are left out."], "values": {"plasma_frequency_eV": 3.53, "rms_fermi_velocity_1e5_m_per_s": 4.47, "resistivity_times_mean_free_path_1e-16_ohm_m2": 18.6, "lowest_plasma_frequency_eV": 3.17, "highest_plasma_frequency_eV": 4.17, "resistivity_times_mean_free_path_along_best_axis_1e-16_ohm_m2": 13.4, "resistivity_times_mean_free_path_along_worst_axis_1e-16_ohm_m2": 23.1}, "structure": {"cell": {"a": 4.915, "c": 24.504}, "sites": [["Y", "3a", 0, 0, 0], ["Y", "6c", 0, 0, 0.2445], ["Mg", "3b", 0, 0, 0.5], ["Zn", "6c", 0, 0, 0.1248], ["Zn", "6c", 0, 0, 0.3741]], "relaxed_in": "r²SCAN", "starting_structure": "a calculated one from the Alexandria database"}, "ground_state": {"method": "r²SCAN", "program": "dft", "energy_above_hull_meV_per_atom": 35, "magnetic_order": "none"}, "notes_on_the_results": {"notes": ["The plasma frequency is 3.17 eV in the ab plane and 4.17 along c, with a root mean square of 3.53. On their own k-mesh, these sums have 0.51 states per eV and atom at the Fermi level.", "The resistivity times λ is 23.1 × 10⁻¹⁶ Ω m² in the ab plane and 13.4 along c, with a harmonic mean of 18.6."]}, "run_times": {"this_property": ["r²SCAN single point with band energies, 2 runs (8 atoms, 256 k-points): 11 s (bands at 58 k-points) and 21 s (bands at 132 k-points) on 4 vCPUs (AMD EPYC).", "r²SCAN single point with band energies, 5 runs (8 atoms, 256 k-points): from 9 s (bands at 320 k-points) to 14 s (bands at 968 k-points) on 16 vCPUs (AMD EPYC), summing to 50 s.", "BoltzTraP2, band interpolation and Boltzmann transport, 4 runs (8 atoms, 4 bands): from 4 s (58 irreducible k-points) to 11 s (968 irreducible k-points) on 4 vCPUs, summing to 25 s.", "Together these used 17 vCPU-minutes."]}}